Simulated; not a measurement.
{"formula": "In2S3", "space_group": "R-3", "property": "Bader charges", "method": {"name": "r²SCAN, with Bader's analysis of the density", "program": "our DFT code", "known_error": "In our tests on over 100 crystals, our DFT code's and VASP's mean charges of an element differed by 0.01 e in the median, and by about 0.3 e at most, in perchlorates, where our DFT code's match a calculation with all the electrons."}, "notes": ["A Bader charge is not an oxidation state: in a salt it's usually smaller, and in an alloy it also counts how the atoms share the space.", "Our own script averages the atoms' charges, and gives any maximum of the density on a bond between two like atoms of a non-metal or metalloid to those atoms."], "values": {"mean_charges_e": {"In": 1.46, "S": -0.97}, "mean_basin_volumes_Å3": {"In": 15.3, "S": 28.2}}, "structure": {"cell": {"a": 6.56, "c": 18.599}, "sites": [["In", "3a", 0, 0, 0], ["In", "3b", 0, 0, 0.5], ["In", "6c", 0, 0, 0.1847], ["S", "18f", 0.0136, 0.3612, 0.7557]], "relaxed_in": "r²SCAN", "starting_structure": "a calculated one from the Open Quantum Materials Database"}, "ground_state": {"method": "r²SCAN", "program": "our DFT code", "energy_above_hull_meV_per_atom": 43, "magnetic_order": "none"}, "notes_on_the_results": {"notes": ["The remaining notes are on the crystal's structure and ground state.", "The crystal lies 43 meV per atom above another structure of this formula, a measured one (COD 4000813) in space group I4_1/amd.", "At its size, the gap in r²SCAN is typically 20 to 40% too narrow, by our tests, and can be under half the real one."]}, "run_times": {"this_property": ["Our DFT code, r²SCAN single point with Bader charges (10 atoms, 196 k-points): 19 s on 4 vCPUs (Intel Xeon)."]}}